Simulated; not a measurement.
{"capacitor": "A film of polar (Pca2₁) Hf₀.₅Zr₀.₅O₂ (001), 8 cation planes thick, at the polar bulk's lattice, between Ti-ended TiN(111) electrodes, with 1/2 O added for each outermost cation at the top face", "model": "It's a periodic stack at 0 K, which starts as one domain with abrupt, coherent interfaces, though the search may move their outermost anions. One slab of the electrode joins the film's top to the next image's bottom, which shorts the capacitor. The cell's area is 79.2 Å², each plane has 6 of the film's cations, and the electrodes are strained onto it. The alloy is one ordered arrangement, with the same composition in every layer, so its gap can differ from a random alloy's. Unless a change is named, the film starts stoichiometric, with each face ending in half of a plane of O, one for each outermost cation. Polarisation is counted from the cubic fluorite's, with every O kept between its two planes of cations.", "method": "Plane-wave PAW DFT in VASP 6.6.1 at 520 eV, with 2 irreducible k-points, Gaussian smearing of 0.15 eV and no spin. For each face the learned potential PET-MAD proposed structures, from a basin-hopping search of the registry and the outermost atoms' places, at one orientation of the electrode. Where it found several low ones, they were ranked by three DFT steps each, in a film of 6 cation planes whose middle was held as in the bulk. The whole stack's atoms and its third cell vector were then relaxed in r²SCAN+rVV10, with PET-MAD proposing the steps. Every other method is a single point on that structure. A barrier is the distance from the Fermi level to the film's band edge, extrapolated to its outermost cations along the straight line of the electrostatic potential at its middle's atoms, whose slope is the field. In a polar (001) fluorite that line is fitted with a tail from each face, which falls to 31% a plane, so its field is the one that the middle would have without the faces' distortions. r²SCAN+rVV10's edges are those of a crystal that repeats the film's middle, on a Γ-centred mesh and without spin–orbit coupling. Each other method's edges are those, moved by its difference from r²SCAN+rVV10 in the bulk. r²SCAN+rVV10, PBEsol, LDA and RPBE, whose gaps are too small, are each self-consistent in the whole stack, as is TASK, whose gap is wider. The values with HSE06's edges keep r²SCAN+rVV10's potential and Fermi level in the stack. The polarisation is the Berry phase of the crystal that repeats the middle, and the displacement field adds the electrons' response to the film's field, by PBEsol's optical permittivity. A layer's offset is null where it lacks a fifth or more of the bulk's anions. A contact is a pair within 1.2 times the sum of its covalent radii, and isn't a bond where anions lie between two metals.", "known_errors": "These ideal interfaces miss our marks against measured ones, which are rough, oxidised and full of defects. Our 52 barriers with HSE06's edges are a mean of 0.6 eV (28%) off, counting three that we couldn't calculate as wholly wrong, and their changes between electrodes 0.47 eV (94%), with 71% of signs right. In GaN the Fermi level always came out too near the valence band, by up to 1.2 eV. In our own tests, HSE06 in the whole stack differed from its edges alone by a mean of 0.15 eV, and by up to 0.7 (25%). An electrode twice as thick moved two stacks' barriers by up to 0.07 eV (3%), and Quantum ESPRESSO matched VASP's PBEsol barriers to a mean of 0.01 eV (under 1%). The barriers' changes on switching also miss our mark. Eight are a mean of 0.7 eV (130%) from measured ones, which is worse than guessing no change. SrRuO₃'s screening length on BaTiO₃ is 2.1 and 3.4 times two measured ones. An electrode twice as thick moved two stacks' changes by 0.05 eV (14 and 10%). The four built-in voltages that we checked against measurements were a mean of 1.3 V (about 190%) off, and two had the wrong sign. These energies have no measured values to be checked against. Faces of nearly the same energy can have very different barriers, and the search can miss a lower one. Between HfO₂, Hf₀.₅Zr₀.₅O₂ and ZrO₂ on one electrode, beyond the usual shift between those films, 30% of the barriers differed by over 0.25 eV (14% of their mean), and the worst by 2.5 eV, which can reverse the change on switching. So such a difference may come from the face that was found, and not from the film or electrode.", "numerical_checks": {"polarised_upwards": "The relaxation took 8 DFT points, and left a largest force of 0.022 eV/Å. With the faces' tails fitted, r²SCAN+rVV10's voltage across the film, as the top's barrier less the bottom's, is -0.39 V, where a plain line gives -0.46. A single point with spin ended with moments of up to 0.27 µB, on Ti, and an energy 0.063 eV a cell lower. A finer k-mesh moves PBEsol's barriers by up to 0.014 eV (0.3% of its gap), and the voltage across the film from -0.278 to -0.271 V (by 3%). Spin moves r²SCAN+rVV10's barriers by up to 0.041 eV (0.9% of its gap), and the voltage across the film from -0.386 to -0.338 V (by 13%).", "polarised_downwards": "The relaxation took 14 DFT points, and left a largest force of 0.016 eV/Å. With the faces' tails fitted, r²SCAN+rVV10's voltage across the film, as the top's barrier less the bottom's, is 0.37 V, where a plain line gives 0.14. A single point with spin ended with moments of up to 0.28 µB, on Ti, and an energy 0.100 eV a cell lower. A finer k-mesh moves PBEsol's barriers by up to 0.006 eV (0.2% of its gap), and the voltage across the film from 0.335 to 0.329 V (by 2%). Spin moves r²SCAN+rVV10's barriers by up to 0.016 eV (0.4% of its gap), and the voltage across the film from 0.369 to 0.365 V (by 1%)."}, "doubts": ["Some of these results are doubtful; see the notes after them."], "the_film's_bulk": {"lattice": "stress-free", "atoms_in_its_cell": 12, "that_cell's_r²SCAN+rVV10_edges_A": [5.245, 5.035, 5.057], "angles_deg": [90.0, 90.0, 90.0], "gaps_eV": {"r²SCAN+rVV10": 4.59, "PBEsol": 4.03, "LDA": 3.97, "RPBE": 4.14, "TASK": 5.33, "HSE06": 5.75}, "the_polar_phase's_r²SCAN+rVV10_polarisation_across_the_film_uC_per_cm2": 54.7, "its_PBEsol_optical_permittivity": 5.22}, "the_electrodes": {"crystal": "rock-salt TiN", "face": "Ti-ended TiN(111)", "r²SCAN+rVV10_bulk_a_b_c_A": [4.222, 4.222, 4.222], "principal_strains_to_fit_the_film_percent": [1.4, 1.2], "atomic_planes": 7, "atoms_in_its_first_plane": {"Ti": 10}}, "on_switching": {"about": "Each polarity has its own lowest interfaces, so these include any change in their bonding or registry, which a real electrode may not follow. The effective screening length is ε₀ times the barrier's change over the displacement field's, and is negative where that bonding outweighs the imperfect screening.", "the_bottom_electrode": {"electron_barrier_with_the_polarisation_pointing_away_less_towards_it_eV": {"r²SCAN+rVV10": 0.48, "PBEsol": 0.39, "LDA": 0.38, "RPBE": 0.43, "TASK": 0.59, "the_methods_agree_in_sign": "yes", "PBEsol_on_a_finer_k-mesh": 0.38, "r²SCAN+rVV10_with_spin": 0.45}, "r²SCAN+rVV10_effective_screening_length_A": 0.042}, "the_top_electrode": {"electron_barrier_with_the_polarisation_pointing_away_less_towards_it_eV": {"r²SCAN+rVV10": 0.28, "PBEsol": 0.22, "LDA": 0.23, "RPBE": 0.26, "TASK": 0.35, "the_methods_agree_in_sign": "yes", "PBEsol_on_a_finer_k-mesh": 0.22, "r²SCAN+rVV10_with_spin": 0.25}, "r²SCAN+rVV10_effective_screening_length_A": 0.025}, "built-in_voltage_as_the_top's_electron_barrier_less_the_bottom's_interpolated_to_no_displacement_field_V": {"r²SCAN+rVV10": -0.01, "PBEsol": 0.02, "LDA": 0.04, "RPBE": 0.02, "TASK": -0.07, "the_methods_agree_in_sign": "too close to tell"}, "mean_of_the_two_electron_barriers_upwards_less_downwards_eV": {"r²SCAN+rVV10": 0.1, "PBEsol": 0.08, "LDA": 0.08, "RPBE": 0.09, "TASK": 0.12, "the_methods_agree_in_sign": "yes"}, "energy_polarised_upwards_less_downwards_J_per_m2": {"r²SCAN+rVV10": 0.16, "PBEsol": 0.17, "LDA": 0.21, "RPBE": 0.09, "the_methods_agree_in_sign": "yes", "PBEsol_on_a_finer_k-mesh": 0.17, "r²SCAN+rVV10_with_spin": 0.17}, "r²SCAN+rVV10_voltage_on_the_top_electrode_that_would_make_both_equally_stable_to_first_order_V": -0.16}, "what_the_change_does": {"about": "These are against the same capacitor with no change. The changed face was searched afresh, so they include any change in its reconstruction or registry, which can outweigh a small change's own effect. The O comes from O₂ at 0 K, with no zero-point energy or correction of the molecule's binding.", "without_the_change": "It stays polar, with 90% of the bulk's polarisation across its middle, though at a face it became distorted.", "polarised_upwards": {"outcome": "It stays polar, with 92% of the bulk's polarisation across its middle.", "shift_of_the_top's_electron_barrier_eV": {"r²SCAN+rVV10": 0.09, "PBEsol": 0.11, "LDA": 0.12, "RPBE": 0.1, "TASK": 0.04, "the_methods_agree_in_sign": "too close to tell"}, "energy_of_the_change_eV_for_each_atom_added": {"r²SCAN+rVV10": -5.46, "PBEsol": -5.07, "LDA": -5.53, "RPBE": -4.65, "the_methods_agree_in_sign": "yes", "PBEsol_on_a_finer_k-mesh": -5.07, "r²SCAN+rVV10_with_spin": -5.45}}, "polarised_downwards": {"outcome": "It stays polar, with 94% of the bulk's polarisation across its middle, though at a face it became distorted.", "shift_of_the_top's_electron_barrier_eV": {"r²SCAN+rVV10": -0.17, "PBEsol": -0.13, "LDA": -0.12, "RPBE": -0.14, "TASK": -0.25, "the_methods_agree_in_sign": "yes"}, "energy_of_the_change_eV_for_each_atom_added": {"r²SCAN+rVV10": -5.72, "PBEsol": -5.35, "LDA": -5.86, "RPBE": -4.79, "the_methods_agree_in_sign": "yes", "PBEsol_on_a_finer_k-mesh": -5.35, "r²SCAN+rVV10_with_spin": -5.72}}}, "polarised_upwards": {"outcome": "It stays polar, with 92% of the bulk's polarisation across its middle.", "between_the_outermost_cation_planes_A": 17.53, "barriers_at_the_bottom_and_top_eV": {"HSE06's edges on r²SCAN+rVV10's line-up": {"for_electrons": [1.28, 0.9], "for_holes": [4.49, 4.87]}, "r²SCAN+rVV10": {"for_electrons": [0.86, 0.48], "for_holes": [3.75, 4.14]}, "PBEsol": {"for_electrons": [0.71, 0.43], "for_holes": [3.34, 3.62]}, "LDA": {"for_electrons": [0.68, 0.42], "for_holes": [3.31, 3.58]}, "RPBE": {"for_electrons": [0.75, 0.42], "for_holes": [3.41, 3.73]}, "TASK": {"for_electrons": [1.08, 0.54], "for_holes": [4.26, 4.8]}, "PBEsol_on_a_finer_k-mesh": {"for_electrons": [0.69, 0.42], "for_holes": [3.35, 3.62]}, "r²SCAN+rVV10_with_spin": {"for_electrons": [0.82, 0.48], "for_holes": [3.79, 4.13]}}, "upward_field_in_the_film_MV_per_cm": {"r²SCAN+rVV10": -2.2, "PBEsol": -1.6, "LDA": -1.5, "RPBE": -1.8, "TASK": -3.1}, "r²SCAN+rVV10_in_the_middle": {"upward_polarisation_of_its_structure_at_no_field_uC_per_cm2": 50.3, "upward_displacement_field_uC_per_cm2": 49.3, "strain_across_the_film_percent": 0.0}, "r²SCAN+rVV10_cation_planes_from_the_bottom": {"height_A": [0.0, 2.49, 5.03, 7.56, 10.09, 12.61, 15.16, 17.53], "cations'_offset_above_their_layer's_anions_A": [null, 0.26, 0.27, 0.27, 0.27, 0.27, 0.26, 0.06], "that_offset_in_the_bulk_A": [0.29, 0.29, 0.29, 0.29, 0.29, 0.29, 0.29, 0.29], "states_at_the_Fermi_level_per_eV_and_cation": [0.24, 0.013, 0.0019, 0.00027, 0.00048, 0.006, 0.037, 0.15], "nearest_phase_of_each_pair_of_neighbouring_layers": ["polar upwards", "polar upwards", "polar upwards", "polar upwards", "polar upwards", "polar upwards", "polar upwards, but distorted"], "cations'_mean_Bader_charge_e": [2.19, 2.67, 2.67, 2.67, 2.67, 2.67, 2.6, 2.22]}, "r²SCAN+rVV10_interfaces": {"bottom": {"outermost_cations_to_the_electrode's_first_plane_A": 2.77, "that_plane's_buckling_A": 0.17, "outermost_non-metals'_heights_beyond_those_cations_A": {"O": [1.38, 1.43, 1.5, 1.5, 1.64, 1.66]}, "contacts_from_the_film_to_the_electrode": [{"pair": "O–Ti", "per_nm2": 22.7, "shortest_and_mean_A": [2.07, 2.16]}, {"pair": "Zr–Ti", "per_nm2": 13.9, "shortest_and_mean_A": [2.9, 3.47]}, {"pair": "Hf–Ti", "per_nm2": 12.6, "shortest_and_mean_A": [2.92, 3.4]}], "Bader_charge_of_the_electrode's_nearer_half_e_per_nm2": 6.14, "outermost_non-metals'_mean_Bader_charges_e": {"O": -1.4}, "search": "PET-MAD relaxed 192 structures, and DFT tried 4. In J/m² over the chosen one they had 0.05, 0.00, 0.08, 0.08 in r²SCAN+rVV10, roughly, and -0.01, 0.00, 0.02, 0.09 on PET-MAD."}, "top": {"outermost_cations_to_the_electrode's_first_plane_A": 2.71, "that_plane's_buckling_A": 0.1, "outermost_non-metals'_heights_beyond_those_cations_A": {"O": [0.64, 1.2, 1.22, 1.25, 1.31, 1.37, 1.46, 1.48, 1.5]}, "contacts_from_the_film_to_the_electrode": [{"pair": "O–Ti", "per_nm2": 30.3, "shortest_and_mean_A": [2.04, 2.2]}, {"pair": "Zr–Ti", "per_nm2": 12.6, "shortest_and_mean_A": [2.98, 3.34]}, {"pair": "Hf–Ti", "per_nm2": 12.6, "shortest_and_mean_A": [3.03, 3.37]}], "the_film_is_reconstructed_here": "Its atoms under the outermost cations lie up to 0.6 Å from the bulk's sites.", "Bader_charge_of_the_electrode's_nearer_half_e_per_nm2": 7.97, "outermost_non-metals'_mean_Bader_charges_e": {"O": -1.39}, "search": "PET-MAD relaxed 192 structures, and DFT tried 4. In J/m² over the chosen one they had 0.03, 0.00, 0.12, 0.11 in r²SCAN+rVV10, roughly, and -0.13, 0.00, 0.02, 0.03 on PET-MAD."}}, "r²SCAN+rVV10_structure": {"formula": "O99Hf24Zr24Ti40N30", "cell_A": [[5.245, 0.0, 0.0], [0.005, 15.105, 0.0], [0.95, 1.544, 30.097]], "only_these_atoms_are_printed": "those from 0.7 Å inside the outermost cations' planes to 3.7 Å outside", "atoms_x_y_z_A": "Ti 3.40 11.99 -2.86; Ti 0.79 10.49 -2.83; Ti 0.72 13.54 -2.83; Ti 3.41 2.89 -2.77; Ti 3.28 15.02 -2.77; Ti 0.76 4.49 -2.77; Ti 0.67 1.44 -2.75; Ti 3.29 9.00 -2.72; Ti 3.36 5.96 -2.72; Ti 0.74 7.47 -2.69; O 1.68 12.04 -1.66; O 4.30 10.58 -1.64; O 4.22 1.30 -1.50; O 1.44 14.97 -1.50; O 4.10 13.54 -1.43; O 1.44 9.07 -1.38; Hf 5.09 14.99 -0.06; Zr 2.55 2.42 -0.04; Zr 2.52 7.50 -0.02; Hf 5.17 4.92 0.00; Hf 5.20 9.86 0.05; Zr 2.60 12.53 0.08; Zr 2.30 0.27 17.35; Hf 5.20 7.13 17.42; Hf 5.15 12.39 17.52; Zr 2.54 10.11 17.58; Hf 0.23 2.69 17.60; Zr 2.70 4.58 17.74; O 1.60 6.25 18.17; O 4.21 5.94 18.73; O 0.82 10.71 18.75; O 3.50 11.90 18.78; O 0.84 1.20 18.85; O 3.81 3.01 18.90; O 0.76 13.51 19.00; O 3.36 8.96 19.01; O 3.40 15.07 19.03; Ti 1.64 6.00 20.19; Ti 1.79 3.04 20.20; Ti 1.69 12.00 20.23; Ti 4.27 10.50 20.24; Ti 4.33 1.42 20.25; Ti 4.28 13.58 20.26; Ti 4.24 7.53 20.26; Ti 4.28 4.52 20.27; Ti 1.67 8.99 20.28; Ti 1.64 15.02 20.29"}}, "polarised_downwards": {"outcome": "It stays polar, with 94% of the bulk's polarisation across its middle, though at a face it became distorted.", "between_the_outermost_cation_planes_A": 17.47, "barriers_at_the_bottom_and_top_eV": {"HSE06's edges on r²SCAN+rVV10's line-up": {"for_electrons": [0.81, 1.18], "for_holes": [4.94, 4.57]}, "r²SCAN+rVV10": {"for_electrons": [0.38, 0.75], "for_holes": [4.2, 3.83]}, "PBEsol": {"for_electrons": [0.32, 0.65], "for_holes": [3.7, 3.37]}, "LDA": {"for_electrons": [0.3, 0.64], "for_holes": [3.67, 3.32]}, "RPBE": {"for_electrons": [0.32, 0.68], "for_holes": [3.81, 3.45]}, "TASK": {"for_electrons": [0.49, 0.9], "for_holes": [4.83, 4.42]}, "PBEsol_on_a_finer_k-mesh": {"for_electrons": [0.32, 0.64], "for_holes": [3.7, 3.37]}, "r²SCAN+rVV10_with_spin": {"for_electrons": [0.37, 0.74], "for_holes": [4.21, 3.85]}}, "upward_field_in_the_film_MV_per_cm": {"r²SCAN+rVV10": 2.1, "PBEsol": 1.9, "LDA": 2.0, "RPBE": 2.1, "TASK": 2.3}, "r²SCAN+rVV10_in_the_middle": {"upward_polarisation_of_its_structure_at_no_field_uC_per_cm2": -51.5, "upward_displacement_field_uC_per_cm2": -50.5, "strain_across_the_film_percent": 0.1}, "r²SCAN+rVV10_cation_planes_from_the_bottom": {"height_A": [0.0, 2.31, 4.82, 7.35, 9.88, 12.41, 14.95, 17.47], "cations'_offset_above_their_layer's_anions_A": [null, -0.18, -0.27, -0.27, -0.27, -0.27, -0.26, -0.23], "that_offset_in_the_bulk_A": [-0.29, -0.29, -0.29, -0.29, -0.29, -0.29, -0.29, -0.29], "states_at_the_Fermi_level_per_eV_and_cation": [0.37, 0.071, 0.02, 0.0019, 0.00041, 0.0013, 0.012, 0.11], "nearest_phase_of_each_pair_of_neighbouring_layers": ["distorted", "polar downwards", "polar downwards", "polar downwards", "polar downwards", "polar downwards", "polar downwards"], "cations'_mean_Bader_charge_e": [1.96, 2.53, 2.63, 2.67, 2.67, 2.67, 2.67, 2.51]}, "r²SCAN+rVV10_interfaces": {"bottom": {"outermost_cations_to_the_electrode's_first_plane_A": 2.63, "that_plane's_buckling_A": 0.2, "outermost_non-metals'_heights_beyond_those_cations_A": {"O": [1.25, 1.26, 1.27, 1.28, 1.43, 1.54]}, "contacts_from_the_film_to_the_electrode": [{"pair": "O–Ti", "per_nm2": 22.7, "shortest_and_mean_A": [2.09, 2.19]}, {"pair": "Hf–Ti", "per_nm2": 12.6, "shortest_and_mean_A": [2.86, 3.27]}, {"pair": "Zr–Ti", "per_nm2": 13.9, "shortest_and_mean_A": [2.87, 3.37]}], "the_film_is_reconstructed_here": "Its atoms under the outermost cations lie up to 0.9 Å from the bulk's sites.", "Bader_charge_of_the_electrode's_nearer_half_e_per_nm2": 5.91, "outermost_non-metals'_mean_Bader_charges_e": {"O": -1.41}, "search": "PET-MAD relaxed 192 structures, and DFT tried 4. In J/m² over the chosen one they had 0.00, 0.08, 0.08, 0.11 in r²SCAN+rVV10, roughly, and 0.00, 0.01, 0.04, 0.08 on PET-MAD."}, "top": {"outermost_cations_to_the_electrode's_first_plane_A": 2.82, "that_plane's_buckling_A": 0.12, "outermost_non-metals'_heights_beyond_those_cations_A": {"O": [1.39, 1.41, 1.45, 1.51, 1.52, 1.59, 1.64, 1.65, 1.66]}, "contacts_from_the_film_to_the_electrode": [{"pair": "O–Ti", "per_nm2": 34.1, "shortest_and_mean_A": [2.08, 2.18]}, {"pair": "Hf–Ti", "per_nm2": 12.6, "shortest_and_mean_A": [3.02, 3.46]}, {"pair": "Zr–Ti", "per_nm2": 12.6, "shortest_and_mean_A": [3.03, 3.46]}], "Bader_charge_of_the_electrode's_nearer_half_e_per_nm2": 8.99, "outermost_non-metals'_mean_Bader_charges_e": {"O": -1.41}, "search": "PET-MAD relaxed 192 structures, and DFT tried 3. In J/m² over the chosen one they had 0.00, 0.22, 0.28 in r²SCAN+rVV10, roughly, and 0.00, 0.30, 0.30 on PET-MAD."}}, "r²SCAN+rVV10_structure": {"formula": "O99Hf24Zr24Ti40N30", "cell_A": [[5.245, 0.0, 0.0], [0.005, 15.105, 0.0], [-1.629, 7.172, 30.0]], "only_these_atoms_are_printed": "those from 0.7 Å inside the outermost cations' planes to 3.7 Å outside", "atoms_x_y_z_A": "N 2.81 7.36 -3.69; N 0.16 8.88 -3.69; Ti 3.70 14.94 -2.73; Ti 1.04 1.34 -2.70; Ti 1.06 13.42 -2.66; Ti 3.62 2.86 -2.66; Ti 1.06 7.39 -2.65; Ti 3.71 5.82 -2.63; Ti 0.99 4.39 -2.59; Ti 3.57 11.90 -2.58; Ti 3.66 8.85 -2.58; Ti 1.02 10.40 -2.53; O 1.94 14.94 -1.54; O 4.51 1.34 -1.43; O 4.41 13.61 -1.28; O 1.83 2.94 -1.27; O 1.87 11.93 -1.26; O 4.48 4.18 -1.25; Zr 2.70 4.84 -0.13; Hf 0.16 12.28 -0.03; Zr 2.70 9.94 -0.03; Hf 0.16 2.59 -0.01; Hf 0.06 7.57 0.02; Zr 3.05 14.87 0.17; Hf 0.09 15.05 17.42; Zr 2.71 12.39 17.42; Zr 2.66 7.39 17.43; Hf 0.07 4.82 17.47; Zr 2.81 2.37 17.52; Hf 0.19 9.93 17.54; O 3.91 0.87 18.86; O 1.24 11.44 18.87; O 3.81 4.03 18.91; O 1.15 8.53 18.98; O 3.92 10.03 18.99; O 1.14 5.57 19.05; O 3.74 6.98 19.10; O 3.68 13.01 19.12; O 1.06 14.47 19.12; Ti 2.10 3.96 20.23; Ti 2.07 0.93 20.23; Ti 4.63 2.46 20.24; Ti 2.09 10.02 20.26; Ti 4.67 11.52 20.30; Ti 4.66 8.50 20.31; Ti 4.59 5.49 20.33; Ti 4.58 14.55 20.33; Ti 1.98 13.05 20.34; Ti 1.99 6.95 20.35"}}, "notes_on_the_results": {"doubts": ["With the film polarised upwards, the top face's electron barrier hardly rises from PBEsol to r²SCAN+rVV10, though the gap does, so electrons in the film probably pin it, and its value with HSE06's edges may be too high."]}, "run_times": ["r²SCAN+rVV10 relaxation of the film's bulk crystal in VASP (12 atoms): 974 s on 32 vCPUs (AMD EPYC).", "r²SCAN+rVV10, PBEsol, LDA, RPBE, TASK band edges of the film's bulk crystal in VASP (12 atoms): 110 s on 32 vCPUs (AMD EPYC).", "HSE06 band edges of the film's bulk crystal in VASP (12 atoms): 2,856 s on 32 vCPUs (AMD EPYC).", "r²SCAN+rVV10 Berry phases and PBEsol optical permittivity of the film's bulk crystal in VASP (12 atoms): 1,084 s on 32 vCPUs (AMD EPYC).", "r²SCAN+rVV10 relaxation of an electrode's bulk crystal in VASP (8 atoms): 752 s on 16 vCPUs (AMD EPYC).", "r²SCAN+rVV10 relaxation and single points of a molecule in VASP (2 atoms): 313 s on 16 vCPUs (AMD EPYC).", "search for an interface's structure with the learned potential PET-MAD, 4 runs (142 to 145 atoms): 720 to 1,047 s each on 32 vCPUs (AMD EPYC, Intel Xeon).", "first relaxation of a capacitor with the learned potential PET-MAD, 17 runs (178 to 217 atoms): 15 to 47 s each on 8 vCPUs (AMD EPYC, Intel Xeon).", "r²SCAN+rVV10 relaxation of a capacitor in VASP, with steps from PET-MAD, 19 runs (178 to 217 atoms): 3,230 to 16,761 s each on 32 vCPUs (AMD EPYC, Intel Xeon).", "r²SCAN+rVV10 single point of a capacitor in VASP, with Bader charges by critic2, 3 runs (214 to 217 atoms): 2,013 to 2,504 s each on 32 vCPUs (AMD EPYC, Intel Xeon).", "PBEsol, LDA, RPBE single points of a capacitor in VASP, 3 runs (214 to 217 atoms): 2,856 to 5,263 s each on 32 vCPUs (AMD EPYC, Intel Xeon).", "PBEsol single point of a capacitor in VASP, 3 runs (214 to 217 atoms): 3,343 to 3,536 s each on 32 vCPUs (AMD EPYC).", "r²SCAN+rVV10 single point of a capacitor with spin in VASP, 3 runs (214 to 217 atoms): 4,430 to 5,934 s each on 32 vCPUs (AMD EPYC).", "TASK single point of a capacitor in VASP, 3 runs (214 to 217 atoms): 1,863 to 3,152 s each on 32 vCPUs (AMD EPYC).", "r²SCAN+rVV10 band edges and Berry phase of a crystal that repeats the film's middle in VASP, 3 runs (12 atoms): 80 to 108 s each on 32 vCPUs (AMD EPYC, Intel Xeon)."]}